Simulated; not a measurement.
{"formula": "Rb2KNpF6", "space_group": "P2_1/c", "property": "effective masses", "method": {"name": "r²SCAN without spin–orbit coupling or phonons, as the bare bands' conductivity masses, averaged over each edge's carriers at 300 K", "program": "The DFT code and BoltzTraP2 26.3.1"}, "notes": ["A carrier's mass is the harmonic mean over directions.", "The distance to the next band is the least at one k-point, among the states within 0.1 eV of the edge.", "A density-of-states mass is that of one band with both spins which would hold as many carriers.", "The moments are held in their order, which a real crystal may have lost at 300 K. Another order, even of nearly the same energy, can halve or double a heavy mass.", "Values are capped at 50 mₑ. A heavier mass is only rough, and the interpolation's noise can make it far too light.", "In reality an actinide's 5f bands are much changed by spin–orbit coupling and by correlation, which are left out, so the figures for any edge that is made of them are only a rough guide.", "The remaining notes are on the crystal's structure and ground state.", "A partly filled 5f shell has several states in r²SCAN, and a calculation can end in one that is up to 0.1 eV per atom above the lowest, with another gap and another ranking of the magnetic orders.", "The ground state's moments on neptunium are the spins alone, without the orbital moments that spin–orbit coupling brings. The real moments on neptunium, and their order, may be quite different, or they may vanish.", "r²SCAN puts the filled 5f levels of neptunium too high and the empty ones too low, so the real gap may be much wider than r²SCAN's, as it was by 1.5 to 2 eV in our tests of three dioxides.", "With spin–orbit coupling a gap in r²SCAN is usually too narrow, so it needn't be nearer the real one than the gap without.", "r²SCAN can choose the wrong magnetic order, or give one to a crystal that really has none."], "caution": "Some of these results are doubtful; see the notes after them.", "structure": {"cell": {"a": 6.586, "b": 6.79, "c": 11.29, "beta": 123.7}, "sites": [["Rb", "4e", 0.2213, 0.0513, 0.744], ["K", "2a", 0, 0, 0], ["Np", "2d", 0.5, 0, 0.5], ["F", "4e", 0.1706, 0.1911, 0.448], ["F", "4e", 0.2397, 0.7322, 0.4304], ["F", "4e", 0.3739, 0.0493, 0.266]], "relaxed_in": "r²SCAN", "starting_structure": "a calculated one from the Alexandria database"}, "values": {"electron_mass_mₑ": 0.54, "electron_masses_by_direction_mₑ": {"at 3° from the normal to the ab plane": 0.52, "across that direction": 0.55}, "electron_density_of_states_mass_mₑ": 0.34, "effective_density_of_conduction_states_at_300_K_per_cm3": 4.9e+18, "conduction_bottom_at": "Γ", "distance_to_the_next_conduction_band_of_its_spin_eV": 0.43, "distance_to_the_conduction_bottom_of_the_other_spin_eV": 0.12, "hole_mass_mₑ": "over 50", "hole_masses_by_direction_mₑ": {"at 10° from the normal to the ab plane": "over 50", "along b": "over 50", "at 10° from a": "over 50"}, "hole_density_of_states_mass_mₑ": 28, "effective_density_of_valence_states_at_300_K_per_cm3": 3.8e+21, "valence_top_at": "Γ", "distance_to_the_next_valence_band_of_its_spin_eV": 0.0, "distance_to_the_valence_top_of_the_other_spin_eV": "over 3"}, "ground_state": {"method": "r²SCAN", "program": "dft", "energy_above_hull_meV_per_atom": 46, "magnetic_order": "ferromagnetic", "kind_of_order_is_decided_in_this_method": false}, "notes_on_the_results": {"notes": ["Holes, whose edge lies at Γ: 600 mₑ at 10° from the normal to the ab plane, 1100 along b and 2500 at 10° from a, with a harmonic mean of 1000. Their density-of-states mass, that of one band with both spins which would hold as many carriers as all their valleys do, is 28.4 mₑ. Two bands of one spin meet at the edge, to within 5 meV. The other spin's edge lies about 5.60 eV lower.", "The gap of these bands, 1.21 eV, is well under HSE06's, 2.55, so their edges may be other states than the real ones, or have other shapes.", "The remaining notes are on the crystal's structure and ground state.", "The magnetic order is undecided, since the lowest states are too close to rank with confidence.", "The gap depends on the order: in r²SCAN and on the same k-points, another state, with opposed spins and no net moment, has a gap that is 0.06 eV wider."], "on_the_method": {"known_error": "We have no test on magnets or on bands as narrow as its holes', whose masses depend strongly on the functional, and whose real carriers often hop as small polarons."}}, "run_times": {"this_property": ["r²SCAN single point with band energies, 5 runs (20 atoms, 96 k-points, spin-polarised): from 83 s (bands at 42 k-points) to 12 min (bands at 320 k-points) on 16 vCPUs (Intel Xeon), summing to 22 min.", "BoltzTraP2, band interpolation and Boltzmann transport (20 atoms, 10 bands, 252 irreducible k-points): 7 s on 4 vCPUs (AMD EPYC).", "Together these used 5.8 vCPU-hours."]}}